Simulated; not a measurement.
{"formula": "K3Sm3HfS8", "space_group": "R-3m", "property": "electric field gradients and quadrupole couplings", "method": {"name": "r²SCAN+rVV10", "program": "our DFT code", "known_error": "In our tests on 74 crystals, 83 quadrupole couplings of various elements lay typically 10% from the measured ones, and within 25% four times in five, though small ones can be far off."}, "notes": ["The gradients are for atoms at rest. Vzz is the tensor's principal value of largest size. A coupling is the size of eQVzz/h, for the isotope's tabulated quadrupole moment Q (Stone, IAEA, INDC(NDS)-0833, 2021). A site's number counts its element's sites in the structure's order.", "Spin–orbit coupling is left out, which can move the gradients at and beside Hf. In our tests it moved some heavy elements' by next to nothing, and Bi's in Bi₂Se₃ by over half.", "Any hyperfine field from the 4f moments of Sm is left out.", "The remaining notes are on the crystal's structure and ground state.", "Sm is calculated as trivalent, with its 4f electrons held in the core, so their moment and levels are left out. Its PAW file is pslibrary's, regenerated with an added f projector that was set by agreement with VASP.", "Sm's empty 4f level may really lie below the conduction band, and narrow the gap.", "The gap in r²SCAN+rVV10 is usually too narrow, unless a real 4f level lies inside it.", "The ground state's values with spin–orbit coupling are our DFT code's without it, plus the changes that VASP finds in r²SCAN, since our DFT code can't add it with our PAW files that hold 4f electrons in the core."], "values": {"sites": {"K": {"Vzz_1e21_V_per_m2": -1.88, "asymmetry": 0.08, "Vzz_axis": "along c", "isotope": "39K", "quadrupole_coupling_size_MHz": 2.75, "highest_NQR_line_MHz": 1.37}, "Sm": {"Vzz_1e21_V_per_m2": null}, "Hf": {"Vzz_1e21_V_per_m2": 1.79, "asymmetry": 0.0, "isotope": "177Hf", "quadrupole_coupling_size_MHz": 146, "highest_NQR_line_MHz": 31.3}, "S1": {"Vzz_1e21_V_per_m2": 1.1, "asymmetry": 0.0, "isotope": "33S", "quadrupole_coupling_size_MHz": 1.85, "highest_NQR_line_MHz": 0.923}, "S2": {"Vzz_1e21_V_per_m2": 2.04, "asymmetry": 0.29, "isotope": "33S", "quadrupole_coupling_size_MHz": 3.42, "highest_NQR_line_MHz": 1.73}}}, "structure": {"cell": {"a": 8.016, "c": 22.155}, "sites": [["K", "9d", 0.5, 0, 0.5], ["Sm", "9e", 0.5, 0, 0], ["Hf", "3a", 0, 0, 0], ["S", "6c", 0, 0, 0.2638], ["S", "18h", 0.1544, 0.8456, 0.0653]], "relaxed_in": "r²SCAN+rVV10", "starting_structure": "a calculated one from the Alexandria database"}, "ground_state": {"method": "r²SCAN+rVV10", "program": "our DFT code", "energy_above_hull_meV_per_atom": 16, "magnetic_order_without_4f_moments": "none"}, "notes_on_the_results": {"notes": ["In 10²¹ V/m², Vzz comes out as +6.81 (asymmetry 0.04) at Sm. That isn't given as a value, since the 4f electrons are frozen as a round shell, which leaves out their own gradient.", "Among the atoms of K, Vzz lies along 3 different directions."]}, "run_times": {"this_property": ["Our DFT code, r²SCAN+rVV10 single point with electric field gradients (15 atoms, 100 k-points): 42 s on 4 vCPUs (Intel Xeon)."]}}